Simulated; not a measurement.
{"formula": "CuBe", "space_group": "Pm-3m", "property": "pair of antisites", "of": {"defect": "Be and Cu on each other's sites", "charge": 0}, "method": {"name": "r²SCAN supercell, relaxed in a fixed cell", "program": "dft", "known_error": "It wasn't checked against measurement; in our tests larger cells changed it by up to 0.52 eV, and may change it by more where the two atoms aren't neighbours or leave their sites."}, "notes": ["Two nearby atoms of unlike elements, from among Be and Cu, were exchanged in a supercell of 64 atoms that repeats every 9.3 Å, and all atoms were relaxed in the fixed cell."], "values": {"energy_to_exchange_two_nearby_atoms_eV": 0.73}, "structure": {"cell": {"a": 2.673}, "sites": [["Cu", "1a", 0, 0, 0], ["Be", "1b", 0.5, 0.5, 0.5]], "relaxed_in": "r²SCAN", "starting_structure": "a measured one from the Crystallography Open Database"}, "ground_state": {"method": "r²SCAN", "program": "dft", "energy_above_hull_meV_per_atom": 0, "magnetic_order": "none"}, "notes_on_the_results": {"notes": ["The pair is Be–Cu (2.31 Å), whose exchange takes 0.73 eV.", "The mean distance to the atoms that were nearest to each site goes from 2.31 to 2.39 Å with Cu on Be's site (1 Be and 7 Cu, which end at 2.26 to 2.48 Å) and from 2.31 to 2.28 Å with Be on Cu's site (1 Cu and 7 Be).", "A learned potential (PET-OMat) gave DFT its first guess, and found no other low minimum by pushing the atoms around this pair, leaving aside any in which it goes back."]}, "run_times": {"this_property": ["The learned potential PET-OMat, relaxations of a supercell with an antisite pair (64 atoms, 1 defect position): 33 s on 16 vCPUs (AMD EPYC).", "r²SCAN relaxation in a fixed cell, 2 runs (64 atoms, 3×3×3 k-mesh, 4 steps): 22 to 38 s each on 16 vCPUs (Intel Xeon).", "r²SCAN single point, 3 runs (64 atoms): from 39 s (3×3×3 k-mesh, spin-polarised) to 2.3 min (7×7×7 k-mesh) on 16 vCPUs (Intel Xeon), summing to 4.7 min.", "r²SCAN single point, 2 runs (2 atoms): 3 s (864 k-points) and 4 s (10,976 k-points) on 4 vCPUs (Intel Xeon 6975P-C).", "Together these used 1.7 vCPU-hours.", "Its runs, timed or not, include those on the perfect crystal."]}}